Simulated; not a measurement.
{"formula": "Sr2MnRh4Sb3", "space_group": "P-4m2", "property": "relaxed structure and formation energy", "method": {"name": "r²SCAN", "program": "dft", "known_error": "On magnetic metals in our tests, it missed measured formation enthalpies by 0.08 eV per atom and volumes by 2% on average. Its competing phases and elements may have used any of our builds. Put on one zero, their energies agreed within 0.13 meV per atom in nine of ten, but about one magnetic run in fifty ended in another state."}, "notes": ["A learned potential took the relaxation's first steps, and DFT finished it. No distortion of lower symmetry was looked for, except any that an order of spins or orbitals brings, so the crystal may be unstable against one.", "The values with spin–orbit coupling rest on a further run, with no atom moved and the spins started along c. All the others leave it out.", "The hull is built from a list of measured and predicted phases of these elements, in the same method. Most of those were relaxed by a learned potential and then loosely by DFT, which in a few left the potential's cell as it was.", "In our tests the cohesive energies of 22 transition metals missed by 0.4 eV per atom on average, and a compound carries its elements' errors in proportion.", "The states at the Fermi level are averaged over about 0.1 eV.", "A label such as Rh1 counts that element's sites, in the structure's order.", "Our list of phases has no other structure of this formula, so none was compared.", "r²SCAN can give a metal moments that are too large, or that the real one lacks, and can choose the wrong order."], "structure": {"cell": {"a": 4.421, "c": 10.858}, "sites": [["Sr", "2g", 0, 0.5, 0.2471], ["Mn", "1a", 0, 0, 0], ["Rh", "1c", 0.5, 0.5, 0.5], ["Rh", "1d", 0, 0, 0.5], ["Rh", "2g", 0, 0.5, 0.8738], ["Sb", "1b", 0.5, 0.5, 0], ["Sb", "2g", 0, 0.5, 0.6334]], "relaxed_in": "r²SCAN", "before_relaxation": {"source": "a calculated one from the Alexandria database", "space_group": "P-4m2", "cell": {"a": 4.401, "c": 11.128}, "sites": [["Sr", "2g", 0, 0.5, 0.2453], ["Mn", "1a", 0, 0, 0], ["Rh", "1c", 0.5, 0.5, 0.5], ["Rh", "1d", 0, 0, 0.5], ["Rh", "2g", 0, 0.5, 0.87], ["Sb", "1b", 0.5, 0.5, 0], ["Sb", "2g", 0, 0.5, 0.6332]]}}, "values": {"formation_energy_eV_per_atom": -0.75, "energy_above_hull_meV_per_atom": 3, "cohesive_energy_eV_per_atom": 4.37, "band_gap_eV": 0.0, "states_at_fermi_level_per_eV_per_atom": 0.53, "unenhanced_sommerfeld_coefficient_mJ_per_K2_per_mol_of_atoms": 1.26, "density_g_per_cm3": 7.88, "volume_Å3_per_atom": 21.22, "magnetic_order": "antiferromagnetic", "kind_of_order_is_decided_in_this_method": true, "net_moment_μB_per_formula_unit": 0.0, "formation_energy_with_spin_orbit_eV_per_atom": -0.746, "band_gap_with_spin_orbit_eV": 0.0, "states_at_fermi_level_with_spin_orbit_per_eV_per_atom": 0.54, "dimensions_of_bonding": 3, "is_polar": false, "nearest_neighbours_Å": {"Mn–Rh": 2.6, "Rh–Sb": 2.6, "Sr–Sb": 3.38}, "neighbours": {"Sr": "6 Sb (4 at 3.38 and 2 at 3.48 Å), 8 Rh (4 at 3.39 and 4 at 3.53 Å) and 2 Mn at 3.48 Å", "Mn": "4 Rh at 2.60 Å, 4 Sb at 3.13 Å and 4 Sr at 3.48 Å [distorted cuboctahedron]", "Rh1 and Rh2": "4 Sb at 2.64 Å, 4 Rh at 3.13 Å and 4 Sr at 3.53 Å", "Rh3": "2 Mn at 2.60 Å, 3 Sb (2 at 2.60 and 1 at 2.61 Å) and 4 Sr at 3.39 Å", "Sb1": "4 Rh at 2.60 Å, 4 Mn at 3.13 Å and 4 Sr at 3.48 Å [distorted cuboctahedron]", "Sb2": "5 Rh (1 at 2.61 and 4 at 2.64 Å) and 4 Sr at 3.38 Å"}, "lowest_mixture_of_other_formulas": [{"formula": "SrRhSb", "space_group": "P2_1/c", "share_of_atoms": 0.4, "formation_energy_eV_per_atom": -0.875, "structure_is_from": "Alexandria"}, {"formula": "SrRh2Sb2", "space_group": "P4/nmm", "share_of_atoms": 0.333, "formation_energy_eV_per_atom": -0.785, "structure_is_from": "OQMD"}, {"formula": "Mn3Rh4Sb", "space_group": "I4/mmm", "share_of_atoms": 0.267, "formation_energy_eV_per_atom": -0.53, "structure_is_by_analogy": true}], "energy_above_that_mixture_meV_per_atom": 3}, "notes_on_the_results": {"notes": ["The formation energy is relative to fcc Sr (ferromagnetic in r²SCAN, unlike the real metal; the moments lower that metal by about 8 meV per Sr atom), antiferromagnetic δ-Mn (lower in r²SCAN than its usual form), fcc Rh and rhombohedral Sb.", "The relaxed crystal is itself among the listed phases, one from Alexandria."]}, "run_times": {"relaxation_and_ground_state": ["The learned potential PET-OMat, first guess at the structure, which DFT may not use (10 atoms): 9 s on 4 vCPUs (AMD EPYC).", "r²SCAN single point, 4 runs (10 atoms, spin-polarised): from 18 s (64 k-points) to 60 s (384 k-points) on 4 vCPUs (AMD EPYC), summing to 2.4 min.", "r²SCAN single point, 6 runs (20 atoms, spin-polarised): from 11 s (100 k-points, light settings) to 39 s (243 k-points) on 16 vCPUs (AMD EPYC), summing to 2.6 min.", "r²SCAN relaxation, 2 runs (spin-polarised): 18 s (10 atoms, 196 k-points, 5 steps) and 51 s (20 atoms, 100 k-points, 6 steps) on 16 vCPUs (AMD EPYC).", "r²SCAN single point with band energies (20 atoms, 243 k-points, bands at 60 k-points, spin-polarised): 75 s on 16 vCPUs (AMD EPYC).", "r²SCAN single point with density of states (20 atoms, 75 k-points, 600-point k-mesh for the density of states, spin-polarised): 56 s on 16 vCPUs (AMD EPYC).", "r²SCAN+SOC single point with density of states (20 atoms, 75 k-points, 600-point k-mesh for the density of states): 92 s on 16 vCPUs (AMD EPYC).", "Together these used 2.2 vCPU-hours."]}}